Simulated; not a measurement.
{"formula": "SrGa2UCl8", "space_group": "P2/m", "property": "Bader charges", "method": {"name": "r²SCAN+rVV10, with Bader's analysis of the density", "program": "our DFT code", "known_error": "In our tests on over 100 crystals, our DFT code's and VASP's mean charges of an element differed by 0.01 e in the median, and by about 0.3 e at most, in perchlorates, where our DFT code's match a calculation with all the electrons."}, "notes": ["Sites are numbered by element in the order of the structure's list, and are given only where an element's atoms differ by 0.05 e or more.", "A Bader charge is not an oxidation state: in a salt it's usually smaller, and in an alloy it also counts how the atoms share the space.", "Our own script averages the atoms' charges, and gives any maximum of the density on a bond between two like atoms of a non-metal or metalloid to those atoms.", "The values leave out spin–orbit coupling.", "The remaining notes are on the crystal's structure and ground state.", "A partly filled 5f shell has several states in r²SCAN, and a calculation can end in one that is up to 0.1 eV per atom above the lowest, with another gap and another ranking of the magnetic orders. In our tests against measurement, r²SCAN bound uranium's fluorides and chlorides too strongly, by 0.06 to 0.24 eV per atom, and most at its highest valences.", "The ground state's moments on uranium are the spins alone, without the orbital moments that spin–orbit coupling brings. The real moments on uranium, and their order, may be quite different, or they may vanish.", "r²SCAN puts the filled 5f levels of uranium too high and the empty ones too low, so the real gap may be much wider than r²SCAN's, as it was by 1.5 to 2 eV in our tests of three dioxides.", "r²SCAN+rVV10 can choose the wrong magnetic order, or give one to a crystal that really has none."], "caution": "The crystal's structure or ground state is in some doubt; see the notes after the results.", "values": {"mean_charges_e": {"Sr": 1.65, "Ga": 0.77, "U": 2.39, "Cl": -0.7}, "charges_of_unlike_sites_e": {"Cl1": -0.75, "Cl2": -0.62, "Cl3": -0.71}, "mean_basin_volumes_Å3": {"Sr": 19.5, "Ga": 24.7, "U": 19.0, "Cl": 33.7}}, "structure": {"cell": {"a": 6.957, "b": 8.59, "c": 6.203, "beta": 95.05}, "sites": [["Sr", "1a", 0, 0, 0], ["Ga", "2l", 0.5, 0.2337, 0.5], ["U", "1b", 0, 0.5, 0], ["Cl", "2m", 0.2475, 0, 0.3947], ["Cl", "2n", 0.2017, 0.5, 0.3646], ["Cl", "4o", 0.2289, 0.2696, 0.8819]], "relaxed_in": "r²SCAN+rVV10", "starting_structure": "a calculated one from the Alexandria database"}, "ground_state": {"method": "r²SCAN+rVV10", "program": "our DFT code", "energy_above_hull_meV_per_atom": 156, "magnetic_order": "ferromagnetic", "kind_of_order_is_decided_in_this_method": false}, "notes_on_the_results": {"notes": ["The basins leave out 3% of the cell, where the density is under 0.001 electrons per bohr³.", "The remaining notes are on the crystal's structure and ground state.", "The crystal's relaxation moved far from the starting structure.", "The magnetic order is undecided, since the lowest states are too close to rank with confidence.", "The gap depends on the order: in r²SCAN+rVV10 and on the same k-points, another state, with opposed spins and no net moment, has a gap that is 0.08 eV wider."]}, "run_times": {"this_property": ["Our DFT code, r²SCAN+rVV10 single point with Bader charges (12 atoms, 108 k-points, spin-polarised): 36 s on 16 vCPUs (Intel Xeon)."]}}